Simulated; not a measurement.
{"formula": "DyCuIn", "space_group": "P-62m", "property": "plasma frequency and Fermi velocity", "method": {"name": "r²SCAN", "program": "Our DFT code and BoltzTraP2 26.3.1", "known_error": "In our tests on 28 metals, its plasma frequencies missed the measured ones by 13% in the median and were mostly too high, most of all in the magnets Fe and FeSn, at 1.7 and 2.6 times the measured."}, "notes": ["BoltzTraP2 interpolated the bands from 108 irreducible k-points. The sums over the Fermi surface are at 300 K, without spin–orbit coupling. The plasma frequency is Drude's, unscreened. All electrons are taken to have one mean free path λ, which isn't calculated. Correlations that make electrons heavier are left out.", "The remaining notes are on the crystal's structure and ground state.", "Dy is calculated as trivalent, with its 4f electrons held in the core, so their moment and levels are left out. Its PAW file is pslibrary's, regenerated with an added f projector that was set by agreement with VASP."], "caution": "The crystal's structure or ground state is in some doubt; see the notes after the results.", "values": {"plasma_frequency_eV": 3.63, "rms_fermi_velocity_1e5_m_per_s": 5.32, "resistivity_times_mean_free_path_1e-16_ohm_m2": 20.4, "lowest_plasma_frequency_eV": 2.43, "highest_plasma_frequency_eV": 5.27, "resistivity_times_mean_free_path_along_best_axis_1e-16_ohm_m2": 10.3, "resistivity_times_mean_free_path_along_worst_axis_1e-16_ohm_m2": 40.2}, "structure": {"cell": {"a": 7.468, "c": 3.857}, "sites": [["Dy", "3f", 0.4101, 0, 0], ["Cu", "1a", 0, 0, 0], ["Cu", "2d", "1/3", "2/3", 0.5], ["In", "3g", 0.7447, 0, 0.5]], "relaxed_in": "r²SCAN", "starting_structure": "a calculated one from the Materials Project"}, "ground_state": {"method": "r²SCAN", "program": "our DFT code", "energy_above_hull_meV_per_atom": 0, "magnetic_order_without_4f_moments": "none"}, "notes_on_the_results": {"notes": ["The plasma frequency is 2.43 eV in the ab plane and 5.27 along c, with a root mean square of 3.63. On their own k-mesh, these sums have 0.37 states per eV and atom at the Fermi level.", "The resistivity times λ is 40.2 × 10⁻¹⁶ Ω m² in the ab plane and 10.3 along c, with a harmonic mean of 20.4.", "The remaining notes are on the crystal's structure and ground state.", "Learned potentials relaxed some other structures of this formula and put them higher, and DFT didn't calculate them, so one may still be lower."]}, "run_times": {"this_property": ["Our DFT code, r²SCAN single point with band energies, 2 runs (9 atoms, 270 k-points): 31 s (bands at 56 k-points) and 36 s (bands at 108 k-points) on 4 vCPUs (AMD EPYC).", "Our DFT code, r²SCAN single point with band energies (9 atoms, 270 k-points, bands at 320 k-points): 24 s on 16 vCPUs (AMD EPYC).", "BoltzTraP2, band interpolation and Boltzmann transport, 2 runs (9 atoms): 5 s (5 bands, 56 irreducible k-points) and 7 s (7 bands, 108 irreducible k-points) on 4 vCPUs (AMD EPYC).", "Together these used 12 vCPU-minutes."]}}